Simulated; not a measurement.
{"formula": "Cs2Am(AsO4)2", "space_group": "I4_1/amd", "property": "refractive index and optical absorption", "method": {"name": "r²SCAN by independent particles, moved to HSE06's gap, without excitons, local fields, phonons or spin–orbit coupling", "program": "dft", "known_error": "We have no test on magnets, and in our tests on 54 other crystals with direct gaps over 1.2 eV, it missed the refractive index measured below the gap by 3% on average."}, "notes": ["Spin–orbit coupling, which is left out, splits a partly filled f shell, and may change the gap and this spectrum markedly.", "The onsets share the error of HSE06's gap. We have no test on such magnets, and in our tests on four magnetic dioxides of actinides HSE06 missed the measured gap by 0.3 eV on average.", "Coordinates of k are in the reciprocal axes of the conventional cell.", "The remaining notes are on the crystal's structure and ground state.", "Nearly all the compounds of Am from which the hull is built are copies of like elements' compounds, so a missing competing phase is likelier than usual.", "A partly filled 5f shell has several states in r²SCAN, and a calculation can end in one that is up to 0.1 eV per atom above the lowest, with another gap and another ranking of the magnetic orders. In our tests against measurement, r²SCAN bound trivalent americium too weakly, by about 0.8 eV for each Am atom, and tetravalent by 0.4. So it can make americium divalent where it really isn't.", "r²SCAN puts the filled 5f levels of americium too high and the empty ones too low, so the real gap may be much wider than r²SCAN's, as it was by 1.5 to 2 eV in our tests of three dioxides.", "r²SCAN can choose the wrong magnetic order, or give one to a crystal that really has none."], "caution": "The crystal's structure or ground state is in some doubt; see the notes after the results.", "structure": {"origin_choice": 2, "cell": {"a": 7.275, "c": 18.098}, "sites": [["Cs", "8c", 0, 0, 0], ["Am", "4b", 0, 0.25, 0.375], ["As", "8e", 0, 0.25, 0.198], ["O", "16h", 0, 0.0649, 0.6083], ["O", "16h", 0, 0.0734, 0.2585]], "relaxed_in": "r²SCAN", "starting_structure": "a guess, made by putting other elements into another crystal's structure, with its cell estimated from like compounds, by learned potentials and a fit to DFT's volumes"}, "values": {"refractive_index_at_long_wavelengths": 1.89, "electronic_permittivity": 3.58, "refractive_index_at_589_nm": 2.22, "refractive_index_at_589_nm_by_polarisation": {"across c": 2.06, "along c": 2.59}, "birefringence_at_long_wavelengths": 0.093, "birefringence_at_589_nm": 0.536, "abbe_number": null, "onset_of_direct_absorption_at_1_per_μm_eV": 2.03, "onset_above_band_gap_eV": 0.02, "onset_of_direct_absorption_at_10_per_μm_eV": 2.07, "direct_absorption_at_589_nm_per_μm": 15, "efficiency_of_an_ideal_solar_cell_0.5_μm_thick_by_direct_absorption_percent": 22.1}, "ground_state": {"method": "r²SCAN", "program": "dft", "energy_above_hull_meV_per_atom": 36, "magnetic_order": "ferromagnetic"}, "notes_on_the_results": {"notes": ["Every transition is moved up by 1.35 eV, which makes the least direct gap 2.01 eV, as in HSE06. That is also its band gap.", "The transition across r²SCAN's least direct gap, at a point near k = (0.37, 0, 0.89), is forbidden or nearly so: its Kane energy 2|p|²/m is under 0.01 eV. No transition at that point up to 3.0 eV higher has a mean Kane energy of 1 eV. But absorption is strong just above that gap, so the transition across the least direct gap doesn't describe the edge.", "The polarisations' onsets lie close together: their spread, from where one reaches 1 per μm to where all do, is 0.02 eV.", "Up to 9 eV, the mean ε₂, smoothed by 0.1 eV, has peaks of 1.8 at 2.5 eV, 0.87 at 5.5 eV and 0.68 at 6.9 eV.", "Light of 589 nm lies above the direct gap, so the index there is the real part of a complex one, which we haven't tested and which can change fast with the wavelength. The mean index doesn't rise from 656 nm to 486, where it is 2.15 and 1.76, so it has no Abbe number.", "Sunlight (AM1.5G) offers 14.5 mA/cm² above the band gap of 2.01 eV, of which a film 500 nm thick on a mirror, with no reflection at its front, absorbs 14.1. With only the radiative loss of a perfect absorber with that gap, a film's efficiency would be 22.1%. That is as uncertain as the absorption near the edge.", "The shift exceeds the gap that it corrects, so the strength of the absorption near the edge is uncertain. Where that absorption is strong, the index is uncertain too, even at long wavelengths. In a magnet one shift for all transitions is crude, and those within an ion's own shell, which colour many such crystals, are missing. Local fields, which are strong in a molecule or a molecular ion, would lower the index most along its bonds, and can halve the birefringence. With Am, spin–orbit coupling could lower the edge by anything from almost nothing to about 1.2 eV, and no value from this spectrum is corrected for that. If p, d or f levels of Am form a band edge, spin–orbit coupling mixes them, which can brighten a weak or forbidden transition, though not one that parity forbids. r²SCAN misplaces the f levels of Am, so the transitions from or to them are unreliable.", "The remaining notes are on the crystal's structure and ground state.", "The ground state's moments on americium are the spins alone, without the orbital moments that spin–orbit coupling brings. The real moments on americium, and their order, may be quite different, or they may vanish."]}, "run_times": {"this_property": ["HSE06 single point with band energies, 2 runs (26 atoms, 16 k-points, bands at 6 k-points, spin-polarised): 8.0 to 9.5 min each on 16 vCPUs (Intel Xeon).", "PBEsol+U single point, 2 runs (26 atoms, 9 k-points, spin-polarised): 13 to 17 s each on 4 vCPUs (Intel Xeon).", "PBEsol+U search for the lowest filling of the orbitals (26 atoms, 9 k-points, spin-polarised, light settings): 1.7 min on 4 vCPUs (Intel Xeon).", "r²SCAN single point with independent-particle optics, 2 runs (26 atoms, 100 k-points, spin-polarised): 58 s (1 k-point for the optics, 60 empty bands) and 16 min (118 empty bands, k·p interpolation between the k-points) on 16 vCPUs (Intel Xeon).", "Together these used 9.3 vCPU-hours."]}}